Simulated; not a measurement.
{"formula": "CH6ClNO", "space_group": "Pbcm", "property": "electric field gradients and quadrupole couplings", "method": {"name": "r²SCAN+rVV10", "program": "dft", "known_error": "In our tests on 74 crystals, 83 quadrupole couplings of various elements lay typically 10% from the measured ones, and within 25% four times in five, though small ones can be far off."}, "notes": ["The gradients are for atoms at rest. Vzz is the tensor's principal value of largest size. A coupling is the size of eQVzz/h, for the isotope's tabulated quadrupole moment Q (Stone, IAEA, INDC(NDS)-0833, 2021). A site's number counts its element's sites in the structure's order.", "Our tests had no ²H, and no ¹⁴N in a molecule. Where water or a CH₃, NH₃ or NH₄ group turns, a measured coupling is an average, and can be far smaller.", "The remaining notes are on the crystal's structure and ground state.", "In a crystal of molecules, the gap in r²SCAN+rVV10 was typically 35 to 45% narrower than by G₀W₀ in our tests."], "structure": {"cell": {"a": 7.587, "b": 8.61, "c": 5.93}, "sites": [["C", "4d", 0.1677, 0.1172, 0.25], ["H", "4d", 0.1872, 0.7504, 0.25], ["H", "4d", 0.2715, 0.2046, 0.25], ["H", "8e", 0.0872, 0.1257, 0.0987], ["H", "8e", 0.3277, 0.5497, 0.6046], ["O", "4d", 0.1189, 0.8501, 0.25], ["N", "4d", 0.2524, 0.9641, 0.25], ["Cl", "4d", 0.3574, 0.576, 0.25]], "relaxed_in": "r²SCAN+rVV10", "starting_structure": "a measured one from the Crystallography Open Database"}, "values": {"sites": {"C": {"Vzz_1e21_V_per_m2": 4.04, "asymmetry": 0.03}, "H1": {"Vzz_1e21_V_per_m2": 2.72, "asymmetry": 0.28, "isotope": "2H", "quadrupole_coupling_size_MHz": 0.188, "highest_NQR_line_MHz": 0.154}, "H2": {"Vzz_1e21_V_per_m2": 2.7, "asymmetry": 0.07, "isotope": "2H", "quadrupole_coupling_size_MHz": 0.187, "highest_NQR_line_MHz": 0.143}, "H3": {"Vzz_1e21_V_per_m2": 2.7, "asymmetry": 0.08, "isotope": "2H", "quadrupole_coupling_size_MHz": 0.187, "highest_NQR_line_MHz": 0.144}, "H4": {"Vzz_1e21_V_per_m2": 2.5, "asymmetry": 0.08, "isotope": "2H", "quadrupole_coupling_size_MHz": 0.172, "highest_NQR_line_MHz": 0.133}, "O": {"Vzz_1e21_V_per_m2": 25.1, "asymmetry": 0.8, "isotope": "17O", "quadrupole_coupling_size_MHz": 15.5, "highest_NQR_line_MHz": 4.24}, "N": {"Vzz_1e21_V_per_m2": 8.25, "asymmetry": 0.31, "isotope": "14N", "quadrupole_coupling_size_MHz": 4.08, "highest_NQR_line_MHz": 3.38}, "Cl": {"Vzz_1e21_V_per_m2": -3.65, "asymmetry": 0.18, "Vzz_axis": "at 89° to the line to its nearest atom, an H", "isotope": "35Cl", "quadrupole_coupling_size_MHz": 7.21, "highest_NQR_line_MHz": 3.62}}}, "ground_state": {"method": "r²SCAN+rVV10", "program": "dft", "energy_above_hull_meV_per_atom": 302, "magnetic_order": "none"}, "notes_on_the_results": {"notes": ["By Löwdin's projections, Cl's p orbital along the axis of Vzz holds 1.96 electrons, and the two across it 1.86 each on average. These counts move charge from anions to cations, so they compare only between sites with like neighbours, and to about 0.03 electron. In our tests an imbalance of under 0.2 electron followed the gradient poorly.", "The remaining notes are on the crystal's structure and ground state.", "Its volume ends 5% smaller than in the measured structure from which it began. The calculation leaves out thermal and zero-point expansion."]}, "run_times": {"this_property": ["r²SCAN+rVV10 single point with electric field gradients (40 atoms, 120 k-points): 5 s on 16 vCPUs (AMD EPYC).", "r²SCAN+rVV10 single point (40 atoms, 120 k-points): 17 s on 16 vCPUs (Intel Xeon).", "Together these used 5.9 vCPU-minutes."]}}